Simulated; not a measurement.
{"subject": "Segregation of N as an interstitial to the Σ5 (310)[001] symmetric tilt boundary of IrAl (CsCl type)", "series": ["Guests as interstitials at the Σ5 (310)[001] symmetric tilt boundary of IrAl (CsCl type), in which the guest changes", "N as an interstitial at the grain boundaries of IrAl (CsCl type), in which the boundary changes"], "method": "Plane-wave PAW r²SCAN, at a cutoff of 570 eV, with no spin–orbit coupling, zero-point energy or entropy. The periodic cell has 156 sites and one guest for every 0.85 nm² of the boundary, 9.0 Å from its images. Its size is fixed, and its second boundary, whose atoms are held, is 12.8 Å away. The learned potential PET-MAD proposed forms at the boundary from 66 starts. r²SCAN relaxed 6 of those forms, mostly the likeliest to be lowest. The perfect crystal, in a cell of 128 sites, was searched likewise. Throughout, the perfect crystal included, the guest is an added atom. It may prefer another sort of site, which isn't compared here. A guest beside a vacancy wasn't tried, and a large one may lie lower there. Relaxations ran to 0.015 eV/Å, looser than the program's default, on 4 k-points with a Gaussian smearing of 0.25 eV. Each energy is a single point on 26 k-points, at a smearing of 0.15 eV, with a search for lower electronic states, extrapolated to no smearing. In those the program solves a few k-points and interpolates to the rest, which isn't its default, and the search's trials take a coarser mesh. The other cells' meshes are about as dense. The other methods are such single points on r²SCAN's lowest structures, scaled to their own volume of IrAl: PBEsol (480 eV, lengths × 0.9984) and RPBE (480 eV, lengths × 1.0128). Neighbours are an element's atoms up to 1.25 times as far as its nearest. A segregation energy is a form's energy less that of the guest's lowest form in the perfect crystal, so a negative one means that the boundary binds it. The perfect crystal's lowest form was also relaxed in r²SCAN in a cell of 432 sites. That changes its lowest energy by -0.23 eV in r²SCAN, and the segregation energies count from there. PBEsol and RPBE take r²SCAN's change. Whether the guest would dissolve or precipitate isn't tested.", "known_errors": "In our tests on 6 cases in conducting compounds, twice the area moved the lowest segregation energy by 0.03 eV on average (3% of the mean size, and at most 0.05 eV), and the change in the work of separation by 0.02 eV on average (2% of the mean size, and at most 0.03 eV). Harder searches on other potentials found a form over 0.05 eV lower, in the bulk or at the boundary, in 1 of 20 random cases, and on the faces in 1 of 20. The wider cells were of NiAl, RuAl and TiN, the searches were in those, ZrN and TaN, and neither had a silicide or an antisite. An added guest in a conducting compound has many forms. Perfect IrAl is barely stable against vacancies, and in r²SCAN slightly unstable. ", "lab_check": "Too few measurements could be compared to pass or fail our segregation energies in conducting compounds. Against the only one, a loosely measured free energy in NiAl, r²SCAN bound the guest too strongly, by 438% of the measured size.", "clean_boundary": {"method": "r²SCAN", "crystal": "CsCl type", "sigma": 5, "disorientation_deg": 36.87, "energy_J_m2": 1.369, "excess_volume_A": 0.5, "work_of_separation_J_m2": 3.67, "roomiest_hole_radius_A": 2.25, "roomiest_hole_radius_in_the_bulk_A": 1.67, "repeat_in_coincidence_cells": 1, "found_by": "A search of 1,011 trials on interatomic potentials, ranked by the learned PET-MAD, varied the grains' slide, the boundary's number of atoms and its repeat, at the crystal's composition. r²SCAN relaxed the lowest candidates, and this is the lowest of those that ended soundly, or the simplest that ties with it."}, "in_the_perfect_crystal": [{"form": "interstitial", "r²SCAN": {"nearest_site_of_the_clean_cell_A": 1.62, "guest_to_neighbours_A": {"Al": [1.83, 1.83], "Ir": [1.96, 1.96]}, "guest_Voronoi_volume_A3": 8.7, "largest_move_of_the_host_A": 0.35, "guest_Bader_charge_e": -1.81}}], "at_the_boundary": [{"form": "interstitial, 0.7 Å from the plane", "such_places_per_nm2": 7.06, "r²SCAN": {"nearest_site_of_the_clean_cell_A": 1.54, "guest_to_neighbours_A": {"Al": [1.83, 1.84, 2.17], "Ir": [2.16, 2.16]}, "guest_Voronoi_volume_A3": 10.8, "largest_move_of_the_host_A": 0.3, "guest_Bader_charge_e": -1.89, "segregation_energy_eV": -2.74}}, {"form": "interstitial, on the plane", "such_places_per_nm2": 3.53, "r²SCAN": {"nearest_site_of_the_clean_cell_A": 1.6, "guest_to_neighbours_A": {"Al": [1.93, 1.93, 1.93, 1.93], "Ir": [2.13]}, "guest_Voronoi_volume_A3": 9.5, "largest_move_of_the_host_A": 0.53, "guest_Bader_charge_e": -2.28, "segregation_energy_eV": -2.67}}, {"form": "interstitial, on the plane", "such_places_per_nm2": 7.06, "r²SCAN": {"nearest_site_of_the_clean_cell_A": 1.61, "guest_to_neighbours_A": {"Al": [1.85, 1.98, 1.98], "Ir": [2.31, 2.31]}, "guest_Voronoi_volume_A3": 10.7, "largest_move_of_the_host_A": 0.24, "guest_Bader_charge_e": -1.95, "segregation_energy_eV": -2.29}}, {"form": "interstitial, on the plane", "such_places_per_nm2": 3.53, "r²SCAN": {"nearest_site_of_the_clean_cell_A": 2.13, "guest_to_neighbours_A": {"Al": [2.11, 2.11, 2.11, 2.11], "Ir": [2.39, 2.39, 2.96]}, "guest_Voronoi_volume_A3": 10.2, "largest_move_of_the_host_A": 0.44, "guest_Bader_charge_e": -2.0, "segregation_energy_eV": -2.25}}, {"form": "interstitial, on the plane", "such_places_per_nm2": 3.53, "r²SCAN": {"nearest_site_of_the_clean_cell_A": 1.54, "guest_to_neighbours_A": {"Al": [1.77, 1.77], "Ir": [2.01, 2.01]}, "guest_Voronoi_volume_A3": 10.2, "largest_move_of_the_host_A": 0.44, "guest_Bader_charge_e": -1.77, "segregation_energy_eV": -2.14}}, {"form": "interstitial, on the plane", "such_places_per_nm2": 3.53, "r²SCAN": {"nearest_site_of_the_clean_cell_A": 1.53, "guest_to_neighbours_A": {"Al": [1.84, 1.84], "Ir": [2.1, 2.1, 2.55, 2.56]}, "guest_Voronoi_volume_A3": 10.1, "largest_move_of_the_host_A": 0.31, "guest_Bader_charge_e": -1.73, "segregation_energy_eV": -1.76}}], "lowest_form": {"segregation_energy_eV": {"r²SCAN": -2.74, "PBEsol": -2.48, "RPBE": -2.3}, "agreement": "The methods agree on the sign. In r²SCAN, PBEsol and RPBE the boundary binds the guest. They span 0.44 eV, or 16% of the largest."}, "cohesion": {"method": "The cell is parted at the weakest cut that was found for the clean boundary (others may be as weak) by 13 Å of vacuum, with a dipole correction, and relaxed. The change in the work of separation is the guest's energy on the faces less that in its lowest form at the boundary (Rice and Wang's measure), so a positive one strengthens it and a negative one embrittles it. This is ideal brittle parting, with no plasticity, and it matters only as far as the guest gathers there. r²SCAN relaxed 4 of the potential's forms on the faces.", "lab_check": "Too few measurements could be compared to pass or fail our changes to cohesion in conducting compounds. r²SCAN had the right sign for 0 of 2 guests that mechanical tests find to strengthen NiAl's boundaries, or for 2 of 2 with the guest left where the cut finds it. No other compound was checked.", "with_the_guest_in_its_lowest_form_on_or_just_under_either_face": {"form": "added, 0.4 Å beyond the outermost plane of a face that ends in Al", "r²SCAN": {"guest_to_neighbours_A": {"Al": [1.79, 1.79], "Ir": [2.27, 2.32]}, "largest_move_of_the_host_A": 0.29, "guest_Bader_charge_e": -1.82, "change_in_work_function_eV": 0.01, "segregation_energy_eV": -3.31}, "change_in_work_of_separation_eV_per_guest": {"r²SCAN": -0.57, "PBEsol": -0.48, "RPBE": -0.64}, "at_this_coverage": {"r²SCAN": {"J_m2": -0.11, "percent_of_the_clean_work": -2.9}}, "agreement": "The methods agree on the sign. In r²SCAN, PBEsol and RPBE it lowers the work of separation of the boundary. They span 0.16 eV, or 25% of the largest."}, "with_the_guest_left_where_that_cut_finds_it": {"form": "added, 0.2 Å beneath the outermost plane of a face that ends in Al", "r²SCAN": {"guest_to_neighbours_A": {"Al": [1.86], "Ir": [1.99, 2.0]}, "largest_move_of_the_host_A": 0.57, "guest_Bader_charge_e": -1.24, "change_in_work_function_eV": -0.07, "segregation_energy_eV": -2.41}, "change_in_work_of_separation_eV_per_guest": {"r²SCAN": 0.33, "PBEsol": 0.19, "RPBE": 0.08}, "at_this_coverage": {"r²SCAN": {"J_m2": 0.06, "percent_of_the_clean_work": 1.7}}, "agreement": "The methods agree on the sign. In r²SCAN, PBEsol and RPBE it raises the work of this parting, which isn't the easiest. They span 0.25 eV, or 76% of the largest."}}, "structure": {"about": "The lowest form at the boundary, relaxed in r²SCAN, in Å, from the guest outwards. The boundary is normal to z.", "cell": [[8.981, 0.0, 0.0], [0.0, 9.467, 0.0], [0.0, 0.0, 25.613]], "atoms": "N 0.00 0.00 0.00; Al 0.00 1.70 0.65; Al 0.00 -1.61 -0.89; Ir 1.46 -0.46 1.52; Ir -1.46 -0.46 1.52; Al 0.00 1.20 -1.81; Ir 1.53 -0.56 -2.84; Ir -1.54 -0.56 -2.84; Al 2.99 1.47 0.64; Al -2.99 1.47 0.64; Al 3.01 -1.45 -0.71; Al -3.01 -1.45 -0.71; Al 0.00 0.49 3.39; Al 0.00 -2.42 2.43; Ir 1.50 -3.23 0.61; Ir -1.50 -3.23 0.61; Ir -1.51 3.21 -0.73; Ir 1.52 3.21 -0.73; Ir 1.50 2.43 2.45; Ir -1.50 2.43 2.45; Al 2.98 1.36 -1.96; Al -2.98 1.36 -1.96; Ir 1.52 -3.34 -2.00; Ir -1.52 -3.34 -2.00; Al 0.00 -2.46 -3.78; Al 3.00 -2.36 2.40; Al -3.00 -2.36 2.40; Al 3.01 0.46 3.34; Al -3.01 0.46 3.34; Al 0.00 4.33 1.29; Ir 1.48 2.30 -3.74; Ir -1.48 2.30 -3.74; Al 0.00 0.36 -4.67; Ir 4.49 -0.44 1.40; Ir 1.51 -1.43 4.31; Ir -1.51 -1.43 4.31; Al 0.00 4.20 -2.66; Ir 4.49 -0.54 -2.79; Al 3.00 4.28 1.25; Al -3.00 4.28 1.25; Al 3.01 -2.46 -3.79; Al -3.01 -2.46 -3.79; Al 0.00 3.32 4.34; Ir -4.49 3.17 -0.73; Ir 4.49 -3.24 0.61; Al 3.00 0.37 -4.69; Al -3.00 0.37 -4.69; Ir 1.50 1.39 5.26; Ir -1.50 1.39 5.26; Ir 4.49 2.42 2.43; Ir 1.50 -4.28 3.38; Ir -1.51 -4.28 3.38; Al 3.00 4.20 -2.68; Al -3.00 4.20 -2.68; Ir 4.49 -3.33 -1.98; Ir 1.49 -1.52 -5.69; Ir -1.50 -1.52 -5.69; Al 0.00 -3.35 5.24; Al 3.00 3.32 4.33; Al -3.00 3.32 4.33; Al 0.00 -0.51 6.22; Ir 4.49 2.31 -3.76; Ir 4.49 -1.44 4.33; Al 0.00 3.23 -5.65; Ir 1.49 -4.37 -4.74; Ir -1.50 -4.37 -4.74; Ir 1.49 1.32 -6.58; Ir -1.50 1.32 -6.58; Al 3.00 -3.36 5.24; Al -3.00 -3.36 5.24; Al 2.99 -0.51 6.22; Al -3.00 -0.51 6.22; Ir 4.49 1.39 5.25; Ir 4.49 -4.28 3.37; Al 2.98 3.23 -5.65; Al -2.98 3.23 -5.65; Ir 4.49 -1.52 -5.69; Al 0.00 -3.43 -6.61; Al 0.00 2.28 7.16; Al 0.00 -0.57 -7.57; Ir 1.50 4.21 6.24; Ir -1.50 4.21 6.24; Ir 1.49 -2.43 7.13; Ir -1.50 -2.43 7.13; Ir 4.49 -4.37 -4.74; Al 2.99 -3.43 -6.61; Al -2.99 -3.43 -6.61; Ir 4.49 1.33 -6.58; Al 2.99 2.28 7.16; Al -3.00 2.28 7.16; Al 2.99 -0.57 -7.57; Al -2.99 -0.57 -7.57; Ir 1.49 0.41 8.09; Ir -1.50 0.41 8.09; Ir 4.49 4.21 6.24; Ir 1.49 4.14 -7.58; Ir -1.50 4.14 -7.58; Ir 4.49 -2.43 7.15; Al 0.00 2.23 -8.50; Ir 1.50 -2.48 -8.50; Ir -1.50 -2.48 -8.50; Al 0.00 -1.51 9.05; Al 0.00 -4.32 8.14; Ir 4.49 0.41 8.09; Al 2.99 2.23 -8.50; Al -2.99 2.23 -8.50; Ir 1.49 0.37 -9.43; Ir -1.50 0.37 -9.43; Al 2.99 -1.51 9.05; Al -2.99 -1.51 9.05; Al 2.99 -4.32 8.14; Al -2.99 -4.32 8.14; Ir 1.49 3.17 9.05; Ir -1.50 3.17 9.05; Ir 4.49 4.14 -7.58; Ir 4.49 -2.48 -8.50; Al 0.00 1.28 10.18; Al 0.00 -4.36 -9.49; Ir 4.49 0.37 -9.43; Al 0.00 -1.53 -10.40; Ir 4.49 3.17 9.06; Al 2.99 1.28 10.18; Al -3.00 1.28 10.18; Ir 1.49 -3.43 10.03; Ir -1.50 -3.43 10.03; Al 2.99 -4.36 -9.49; Al -3.00 -4.36 -9.49; Al 2.99 -1.53 -10.40; Al -3.00 -1.53 -10.40; Ir 1.49 -0.66 10.84; Ir -1.50 -0.66 10.84; Ir 1.49 3.15 -10.40; Ir -1.50 3.15 -10.40; Ir 4.49 -3.43 10.05; Al 0.00 4.13 10.83; Al 0.00 1.28 -11.52; Ir 4.49 -0.66 10.84; Ir 4.49 3.15 -10.40; Al 2.99 4.13 10.83; Al 2.99 1.28 -11.52; Al -3.00 4.13 10.83; Al -3.00 1.28 -11.52; Ir 1.50 -3.44 -11.39; Ir -1.50 -3.44 -11.39; Ir 1.49 -0.66 -12.19; Ir -1.50 -0.66 -12.19; Al 0.00 -2.51 12.13; Ir 1.49 2.38 12.13; Ir -1.50 2.38 12.13; Ir 4.49 -3.45 -11.39; Al 2.99 -2.51 12.13; Al -3.00 -2.51 12.13; Al 0.00 4.13 -12.18; Ir 4.49 -0.66 -12.19; Ir 4.49 2.38 12.13; Al 2.99 4.13 -12.18; Al -3.00 4.13 -12.18"}, "run_times": ["relaxations with the learned potential PET-MAD, which propose the guest's sites, 3 runs (128 to 156 atoms): 89 to 394 s each on 16 vCPUs (AMD EPYC, Intel Xeon).", "r²SCAN relaxation, 15 runs (128 to 157 atoms): 126 to 567 s each on 8 vCPUs (AMD EPYC).", "r²SCAN single point, with a search for lower electronic states, in the DFT code, 9 runs (128 to 157 atoms): 34 to 154 s each on one H200.", "r²SCAN single point, with a search for lower electronic states, in the DFT code, 3 runs (128 to 157 atoms): 288 to 735 s each on 16 vCPUs (AMD EPYC).", "PBEsol stresses of the perfect crystal, for its lattice, in the DFT code (2 atoms): 8 s on 16 vCPUs (AMD EPYC).", "PBEsol single point, with a search for lower electronic states, in the DFT code, 6 runs (129 to 157 atoms): 26 to 50 s each on one H200.", "PBEsol single point, with a search for lower electronic states, in the DFT code (128 atoms): 142 s on 16 vCPUs (AMD EPYC).", "RPBE stresses of the perfect crystal, for its lattice, in the DFT code (2 atoms): 8 s on 16 vCPUs (AMD EPYC).", "RPBE single point, with a search for lower electronic states, in the DFT code, 6 runs (129 to 157 atoms): 21 to 37 s each on one H200.", "RPBE single point, with a search for lower electronic states, in the DFT code (128 atoms): 145 s on 16 vCPUs (Intel Xeon).", "r²SCAN single point, with a search for lower electronic states, in the DFT code, 4 runs (129 to 433 atoms): 42 to 104 s each on one H100.", "r²SCAN relaxation (156 atoms): 204 s on 16 vCPUs (AMD EPYC).", "r²SCAN relaxation, 6 runs (156 to 157 atoms): 13 to 25 s each on one H200.", "r²SCAN relaxation (433 atoms): 57 s on one H100."]}